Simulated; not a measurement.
{"formula": "MgPt2Zn", "space_group": "Cmmm", "property": "relaxed structure and formation energy", "method": {"name": "r²SCAN", "program": "our DFT code", "known_error": "On alloys and other crystals with few anions or none in our tests, it missed measured formation enthalpies by 0.05 eV per atom and volumes by 1.5% on average. Its competing phases and elements may have used any of our builds. Put on one zero, their energies agreed within 0.13 meV per atom in nine of ten, but about one magnetic run in fifty ended in another state."}, "notes": ["A learned potential took the relaxation's first steps, and DFT finished it. No distortion of lower symmetry was looked for, except any that an order of spins or orbitals brings, so the crystal may be unstable against one.", "The values with spin–orbit coupling rest on a further run, with no atom moved. All the others leave it out. In our tests on six compounds, our DFT code and VASP differed by 0.01 eV per atom on average in the coupling's effect on the formation energy.", "The hull is built from a list of measured and predicted phases of these elements, in the same method. Most of those were relaxed by a learned potential and then loosely by DFT, which in a few left the potential's cell as it was.", "In our tests the cohesive energies of 22 transition metals missed by 0.4 eV per atom on average, and a compound carries its elements' errors in proportion.", "The states at the Fermi level are averaged over about 0.1 eV.", "The formation energy is relative to hcp Mg, fcc Pt and hcp Zn."], "structure": {"cell": {"a": 5.805, "b": 6.946, "c": 2.919}, "sites": [["Mg", "2a", 0, 0, 0], ["Pt", "4f", 0.25, 0.25, 0.5], ["Zn", "2b", 0.5, 0, 0]], "relaxed_in": "r²SCAN", "before_relaxation": {"source": "a calculated one from the Alexandria database", "space_group": "Cmmm", "cell": {"a": 5.817, "b": 7.124, "c": 2.925}, "sites": [["Mg", "2a", 0, 0, 0], ["Pt", "4f", 0.25, 0.25, 0.5], ["Zn", "2b", 0.5, 0, 0]]}}, "values": {"formation_energy_eV_per_atom": -0.771, "energy_above_hull_meV_per_atom": 10, "cohesive_energy_eV_per_atom": 4.41, "band_gap_eV": 0.0, "states_at_fermi_level_per_eV_per_atom": 0.21, "unenhanced_sommerfeld_coefficient_mJ_per_K2_per_mol_of_atoms": 0.49, "density_g_per_cm3": 13.54, "volume_Å3_per_atom": 14.71, "magnetic_order": "none", "formation_energy_with_spin_orbit_eV_per_atom": -0.734, "band_gap_with_spin_orbit_eV": 0.0, "states_at_fermi_level_with_spin_orbit_per_eV_per_atom": 0.21, "dimensions_of_bonding": 3, "is_polar": false, "nearest_neighbours_Å": {"Mg–Pt": 2.69, "Pt–Zn": 2.69}, "neighbours": {"Mg": "8 Pt at 2.69 Å, 2 Zn at 2.90 Å and 2 Mg at 2.92 Å [cuboctahedron]", "Pt": "4 Mg at 2.69 Å, 4 Zn at 2.69 Å and 4 Pt (2 at 2.90 and 2 at 2.92 Å) [cuboctahedron]", "Zn": "8 Pt at 2.69 Å, 2 Mg at 2.90 Å and 2 Zn at 2.92 Å [cuboctahedron]"}, "lowest_mixture_of_other_formulas": [{"formula": "MgPt4Zn3", "space_group": "I4/mmm", "share_of_atoms": 0.5, "formation_energy_eV_per_atom": -0.71, "structure_is_from": "Alexandria"}, {"formula": "Mg3Pt4Zn", "space_group": "I4/mmm", "share_of_atoms": 0.5, "formation_energy_eV_per_atom": -0.847, "structure_is_from": "Alexandria"}], "energy_above_that_mixture_meV_per_atom": 8}, "notes_on_the_results": {"notes": ["The crystal lies 10 meV per atom above another structure of this formula, one from OQMD in space group I4/mmm. That structure has a formation energy of −0.780 eV per atom and 14.7 Å³ per atom, and is listed with 4 atoms in its primitive cell. On its own mesh of k-points, that structure's gap is zero in r²SCAN.", "No lower state came from starting with parallel spins."]}, "run_times": {"relaxation_and_ground_state": ["The learned potential PET-MAD, first guess at the structure, which DFT may not use (4 atoms): 15 s on 4 vCPUs (AMD EPYC).", "Our DFT code, r²SCAN single point, 4 runs (4 atoms): from 8 s (144 k-points, spin-polarised) to 12 s (504 k-points, spin-polarised, light settings) on 4 vCPUs (Intel Xeon), summing to 39 s.", "Our DFT code, r²SCAN relaxation (4 atoms, 686 k-points, 6 steps): 22 s on 4 vCPUs (Intel Xeon).", "Our DFT code, r²SCAN relaxation (4 atoms, 3,672 k-points, 6 steps): 17 s on 16 vCPUs (AMD EPYC).", "Our DFT code, r²SCAN single point with band energies (4 atoms, 792 k-points, bands at 553 k-points): 16 s on 4 vCPUs (Intel Xeon).", "Our DFT code, r²SCAN single point with density of states (4 atoms, 2,662 k-points): 31 s on 4 vCPUs (Intel Xeon).", "Our DFT code, r²SCAN+SOC single point with density of states (4 atoms, 2,662 k-points): 17 s on 16 vCPUs (AMD EPYC).", "Together these used 17 vCPU-minutes."]}}